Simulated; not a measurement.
{"formula": "Y3Ru2Rh", "space_group": "P4/mmm", "property": "electric field gradients and quadrupole couplings", "method": {"name": "r²SCAN", "program": "dft", "known_error": "In our tests on 74 crystals, 83 quadrupole couplings of various elements lay typically 10% from the measured ones, and within 25% four times in five, though small ones can be far off."}, "notes": ["The gradients are for atoms at rest. Vzz is the tensor's principal value of largest size. A coupling is the size of eQVzz/h, for the isotope's tabulated quadrupole moment Q (Stone, IAEA, INDC(NDS)-0833, 2021). A site's number counts its element's sites in the structure's order."], "caution": "Some of these results are doubtful; see the notes after them.", "values": {"sites": {"Y1": {"Vzz_1e21_V_per_m2": null}, "Y2": {"Vzz_1e21_V_per_m2": null}, "Ru": {"Vzz_1e21_V_per_m2": 1.07, "asymmetry": 0.0, "Vzz_axis": "along c", "isotope": "101Ru", "quadrupole_coupling_size_MHz": 11.9, "highest_NQR_line_MHz": 3.56}, "Rh": {"Vzz_1e21_V_per_m2": -1.65, "asymmetry": 0.0}}}, "structure": {"cell": {"a": 3.403, "c": 10.167}, "sites": [["Y", "1a", 0, 0, 0], ["Y", "2g", 0, 0, 0.3304], ["Ru", "2h", 0.5, 0.5, 0.1683], ["Rh", "1d", 0.5, 0.5, 0.5]], "relaxed_in": "r²SCAN", "starting_structure": "a calculated one from the Alexandria database"}, "ground_state": {"method": "r²SCAN", "program": "dft", "energy_above_hull_meV_per_atom": 12, "magnetic_order": "none"}, "notes_on_the_results": {"notes": ["In 10²¹ V/m², Vzz comes out as +0.06 (asymmetry 0.00) at Y1 and +0.27 (asymmetry 0.00) at Y2. That isn't given as a value, since it changes much with the k-points.", "At Ru, a coarser mesh of k-points changes the gradient by 20%.", "By Löwdin's projections, Ru's d orbitals hold 7.57 electrons, and dxy + dx²−y² − (dxz + dyz)/2 − dz² is −0.01, with z along the axis of Vzz. These counts move charge from anions to cations, so they compare only between sites with like neighbours, and to about 0.03 electron. A positive imbalance makes Vzz more positive, but uneven p orbitals, which aren't counted, often outweigh it.", "At Rh, a coarser mesh of k-points may change the gradient by up to a quarter, or by 0.04 × 10²¹ V/m² where it is small."]}, "run_times": {"this_property": ["r²SCAN single point with electric field gradients (6 atoms, 3,380 k-points): 11 s on 16 vCPUs (AMD EPYC).", "r²SCAN single point with electric field gradients (6 atoms, 1,568 k-points): 20 s on 4 vCPUs (AMD EPYC).", "r²SCAN single point (6 atoms, 726 k-points): 14 s on 4 vCPUs (AMD EPYC).", "Together these used 5.2 vCPU-minutes."]}}